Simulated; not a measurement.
{"formula": "V2O5", "space_group": "Pmmn", "property": "spontaneous polarisation and its reversal", "method": {"name": "the symmetry of the structure as r²SCAN+rVV10 relaxed it, within 0.03 Å", "program": "dft", "known_error": "A shallow polar well can be lost in this method, as that of SbSI, a real ferroelectric, was in our tests."}, "notes": ["The remaining notes are on the crystal's structure and ground state.", "A real form can lie above another if it is made at high pressure or temperature. DFT can also misrank two forms, as r²SCAN puts rutile above anatase, and hcp Co above bcc.", "In our tests on thirteen oxides of pentavalent V, the gap in r²SCAN was from 13% narrower than the measured one to 30% wider, and more often wider."], "caution": "The crystal's structure or ground state is in some doubt; see the notes after the results.", "values": {"spontaneous_polarisation_μC_per_cm2": 0}, "structure": {"origin_choice": 2, "cell": {"a": 3.535, "b": 11.563, "c": 4.222}, "sites": [["V", "4e", 0.25, 0.1018, 0.1119], ["O", "2a", 0.25, 0.25, 0.0065], ["O", "4e", 0.25, 0.1032, 0.4853], ["O", "4e", 0.25, 0.5687, 0.9962]], "relaxed_in": "r²SCAN+rVV10", "starting_structure": "a measured one from the Crystallography Open Database"}, "ground_state": {"method": "r²SCAN+rVV10", "program": "dft", "energy_above_hull_meV_per_atom": 13, "magnetic_order": "none"}, "notes_on_the_results": {"notes": ["The polar starting structure relaxes into one that isn't polar, and so has nothing to reverse.", "The remaining notes are on the crystal's structure and ground state.", "The crystal's relaxation began in space group Pmn2_1 with 14 atoms in the primitive cell, and ended within 0.03 Å of the higher symmetry of space group Pmmn.", "The crystal lies 13 meV per atom above another structure of this formula, one from our own calculations in space group P4/n."]}}